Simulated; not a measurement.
{"formula": "Fe3B7O13I", "space_group": "F-43c", "property": "orbital make-up of the electronic states", "method": {"name": "r²SCAN+U (U = 2.5 eV on Fe), with Löwdin's projections of the states", "program": "our DFT code", "known_error": "In our tests on eleven compounds of Cr to Ni, VASP's U, which acts on other orbitals than our DFT code's, gave the d states 1 to 9 points more of the valence edge, in one made the lowest empty state another band's, and moved the d states' centre up by up to 0.4 eV and the anion's p down by up to 0.6 in the five where those were compared, while another choice of orbitals often changes a share by 10 to 60% of itself."}, "notes": ["Our DFT code projects the states on free atoms' orbitals, made orthogonal by Löwdin's method, and our own script averages over energy, so counts and shares are approximate.", "A shell's centre is the mean energy of the middle 80% of its filled states, over all its element's atoms, and its marks are the means around their 10% and 90% points. Its count includes its share of the bonds, so a formally empty shell has one too.", "What a shell has below the lowest energy that is counted, as in the 2s bands of N, O and F, is left out, so its count can be short.", "Energies are from the valence-band top, and states are counted down to −12 eV. A shell may have gaps between its marks, so its centre is a mean and needn't be a level. Weight in a distant band can pull a mark far out, and the centre too.", "The U lowers the filled states of the shell that it acts on and raises the empty ones, so these figures depend on its size.", "The shares of the highest filled and the lowest empty state are means over any states that are degenerate with them. Those within 0.3 eV can differ, since a flatter band nearby can outweigh that state.", "The rest of the states lies in shells that aren't named, such as most elements' outer s, or in no orbital, as between the atoms. Most metals' empty p shells aren't projected on, so their neighbours' counts and shares take in part of that weight.", "These states are calculated without spin–orbit coupling, which would split I 5p.", "The remaining notes are on the crystal's structure and ground state.", "A real form can lie above another if it is made at high pressure or temperature. DFT can also misrank two forms, as r²SCAN puts rutile above anatase, and hcp Co above bcc.", "In our tests on oxides, the gap in r²SCAN with a U missed measured ones by 0.5 eV on average, and was about as often too wide as too narrow.", "r²SCAN+U can choose the wrong magnetic order, or give one to a crystal that really has none."], "caution": "The crystal's structure or ground state is in some doubt; see the notes after the results.", "values": {"filled_shells": {"Fe 3d": {"electrons_per_atom": 6.2, "centre_eV": -3.38, "lower_mark_eV": -5.7, "upper_mark_eV": -0.3}, "B 2p": {"electrons_per_atom": 1.1, "centre_eV": -7.08, "lower_mark_eV": -9.1, "upper_mark_eV": -3.9}, "O 2p": {"electrons_per_atom": 5.0, "centre_eV": -4.89, "lower_mark_eV": -9.0, "upper_mark_eV": -1.9}, "I 5p": {"electrons_per_atom": 5.5, "centre_eV": -2.11, "lower_mark_eV": -4.3, "upper_mark_eV": -1.1}}, "shares_within_0.3_eV_of_the_valence_band_top_percent": {"Fe 3d": 85, "O 2p": 12, "I 5p": 2, "the rest": 1}, "shares_within_0.3_eV_of_the_conduction_band_bottom_percent": {"Fe 3d": 92, "O 2p": 2, "I 5p": 1, "B 2p": 1, "the rest": 4}, "shares_of_the_highest_filled_state_percent": {"Fe 3d": 83, "O 2p": 15, "I 5p": 1, "the rest": 1}, "shares_of_the_lowest_empty_state_percent": {"Fe 3d": 87, "I 5p": 3, "O 2p": 1, "B 2p": 1, "the rest": 8}}, "structure": {"cell": {"a": 12.215}, "sites": [["Fe", "24c", 0, 0.25, 0.25], ["B", "24d", 0.25, 0, 0], ["B", "32e", 0.0797, 0.0797, 0.0797], ["O", "8a", 0, 0, 0], ["O", "96h", 0.0202, 0.0953, 0.1796], ["I", "8b", 0.25, 0.25, 0.25]], "relaxed_in": "r²SCAN+U (U = 2.5 eV on Fe)", "starting_structure": "a calculated one from the Materials Project"}, "ground_state": {"method": "r²SCAN+U", "program": "our DFT code", "energy_above_hull_meV_per_atom": 6, "magnetic_order": "antiferromagnetic"}, "notes_on_the_results": {"notes": ["The remaining notes are on the crystal's structure and ground state.", "The crystal lies 6 meV per atom above another structure of this formula, one from the Materials Project in space group R3c.", "The electrons with a U may settle in several states, and this is the lowest that a search found in this cell."]}, "run_times": {"this_property": ["Our DFT code, r²SCAN+U single point with density of states (48 atoms, 4×4×4 k-mesh, 8×8×8 k-mesh for the density of states, spin-polarised): 7.4 min on 16 vCPUs (AMD EPYC)."]}}